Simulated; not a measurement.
{"material": "amorphous B₄₂Si₄₀Al₁₈ oxynitride with 48% N", "family": "silicate glasses and oxynitrides", "design": {"base": "B", "second": "Si", "second_percent": 40, "third": "Al", "third_percent": 18, "fourth": null, "fourth_percent": 0, "nitrogen": 48}, "nominal_atomic_percent": {"Al": 7.59, "B": 17.71, "N": 27.76, "O": 30.07, "Si": 16.87}, "method": "One cell of this glass, which learned potentials quenched from the melt and DFT then relaxed. One cell's values scatter about the glass's. Springs kept the hot anions from pairing. So fast a quench leaves more disorder than a real glass has, and the composition may really crystallise or unmix. VASP then calculated the cells in r²SCAN+rVV10 at one k-point, without spin. A cell counts as relaxed if no force is over 0.15 eV/Å. A learned potential proposes how the ions follow a strain or a field, and directions in which it slides are pinned. That can leave one cell's modulus a fifth too high. The moduli are Voigt's averages, an upper bound. Neighbours are counted within 1.32 times the cation's usual distance to its three nearest anions, and their means are over the cations. The mean bond length averages each kind of bond's median. The formation energy is from the elements' crystals and molecules, whose runs had their own cutoff and k-meshes, with no correction. The electrons' responses are plain r²SCAN's. The spectrum is of independent electrons on a finer mesh, with the empty bands raised by HSE06's shift. Tauc's line is fitted where α is 30,000 to 200,000 per cm, and no gap is given where it ends well below the cells' lowest transitions. The index is at 633 nm, from ε∞ in a finite field, with that spectrum's dispersion.", "check_against_measurements": {"summary": "Against measurements on dense films and bulk glasses of oxides and oxynitrides, this method's mean error, and its root-mean-square error in a change, were: density 1% low and 5% (45 cases); Young's modulus 18% low and 21% (29 cases); index 1% high and 3% (34 cases); dielectric constant κ 3% low and 37% (76 cases); Tauc gap 13% low and 23% (31 cases, and 1 with no value). Over amorphous materials of all sorts, they were 1% high and 2% for 50 bond lengths, and 1% high and 13% for 53 coordination numbers. No formation energy or thermal conductivity was compared.", "properties": {"density": {"bar": "met", "least_change_taken_as_resolved": "12%"}, "Young's modulus": {"bar": "missed, with an error in a change of 21% (23% among films), against a bar of 11% and 64% for predicting no change", "least_change_taken_as_resolved": "26%"}, "refractive index": {"bar": "missed, with an error in a change of 4.1% among films, against a bar of 3.5% and 19% for predicting no change", "least_change_taken_as_resolved": "7%"}, "dielectric constant κ": {"bar": "missed, with an error in a change of 37% (45% among films), against a bar of 15% and 90% for predicting no change", "least_change_taken_as_resolved": "57%"}, "Tauc gap": {"bar": "missed, with an error in a change of 23%, against a bar of 9% and 39% for predicting no change", "least_change_taken_as_resolved": "26%"}, "mean bond length": {"bar": "missed, with an error in a change of 2.7% among films, against a bar of 2% and 22% for predicting no change", "least_change_taken_as_resolved": "4%"}, "mean coordination number": {"bar": "missed, with an error in a change of 13% (15% among films), against a bar of 10% and 69% for predicting no change", "least_change_taken_as_resolved": "17%"}}}, "caution": "Some of these results are doubtful; see the notes after them.", "atoms_in_the_cell": {"Al": 8, "B": 18, "N": 28, "O": 31, "Si": 17}, "density_g_per_cm3": 2.4, "youngs_modulus_gpa": 117.783, "mean_coordination": 3.558, "mean_bond_length_angstrom": 1.63, "formation_energy_ev_per_atom": -1.876, "static_dielectric_constant": 5.478, "refractive_index": 1.708, "tauc_gap_ev": 5.379, "bulk_modulus_gpa": 82.393, "shear_modulus_gpa": 46.675, "electronic_dielectric_constant": 2.855, "hse06_gap_between_levels_at_gamma_ev": 4.104, "failures": [], "structure_from_the_learned_potential": {"cubic_cell_side_angstrom": 10.715, "positions_angstrom": {"Al": [[2.032, 2.813, 8.807], [4.749, 4.117, 8.785], [4.742, 5.793, 1.531], [0.477, 10.362, 5.587], [6.217, 9.315, 8.39], [0.386, 2.931, 5.915], [7.023, 6.465, 10.18], [8.263, 7.586, 8.152]], "B": [[0.031, 6.86, 1.448], [2.619, 8.242, 9.125], [1.012, 3.51, 0.729], [10.516, 9.446, 8.183], [7.802, 9.517, 2.531], [6.436, 5.424, 7.589], [8.84, 2.605, 8.155], [1.168, 9.737, 10.35], [2.283, 0.798, 6.371], [9.907, 9.019, 3.511], [10.686, 4.29, 8.091], [5.738, 1.295, 9.737], [7.891, 1.26, 0.529], [8.598, 10.048, 6.641], [2.134, 10.381, 8.387], [2.13, 5.606, 8.65], [10.52, 4.995, 2.43], [8.957, 4.654, 9.458]], "N": [[0.45, 9.465, 4.058], [0.95, 2.641, 10.382], [4.796, 2.377, 9.306], [1.383, 1.44, 5.431], [7.888, 0.093, 5.594], [9.251, 9.787, 2.487], [2.959, 4.44, 8.727], [0.558, 6.765, 0.129], [3.139, 8.353, 4.068], [9.237, 1.357, 0.897], [0.821, 10.219, 8.978], [7.108, 6.503, 7.005], [5.488, 0.195, 8.783], [2.647, 1.027, 7.824], [4.996, 10.552, 5.016], [6.735, 1.297, 0.013], [9.629, 6.072, 1.87], [0.723, 4.208, 1.747], [10.407, 5.136, 3.882], [1.088, 7.541, 2.254], [6.581, 8.315, 4.815], [0.633, 5.482, 8.516], [8.771, 6.087, 9.531], [9.248, 4.028, 8.16], [2.212, 8.745, 10.444], [10.018, 10.106, 6.936], [2.791, 5.532, 3.864], [10.037, 8.142, 8.538]], "O": [[6.124, 5.321, 8.97], [9.428, 1.732, 9.02], [9.364, 7.851, 4.002], [2.478, 2.815, 3.401], [7.848, 2.122, 7.387], [5.251, 8.475, 7.253], [4.696, 6.563, 5.619], [2.943, 9.294, 8.274], [1.328, 4.346, 5.73], [0.553, 10.241, 0.74], [6.879, 2.653, 5.113], [9.092, 3.832, 10.558], [4.611, 3.759, 4.615], [6.969, 8.059, 9.432], [7.808, 9.24, 7.446], [7.597, 6.022, 3.718], [0.446, 1.223, 2.764], [5.718, 4.315, 7.025], [6.979, 10.413, 3.118], [6.275, 5.975, 0.863], [0.66, 3.108, 7.697], [2.44, 10.188, 5.916], [4.291, 4.205, 2.032], [5.125, 6.751, 3.094], [2.641, 6.93, 8.738], [4.674, 2.072, 6.589], [9.541, 2.368, 5.444], [7.32, 8.256, 2.227], [2.818, 0.189, 3.424], [3.391, 6.62, 0.863], [1.081, 7.052, 5.063]], "Si": [[5.514, 3.194, 5.773], [9.932, 2.402, 10.408], [4.467, 1.297, 7.996], [8.083, 1.796, 5.791], [3.577, 9.961, 4.545], [2.025, 7.41, 0.794], [10.419, 6.718, 9.4], [6.52, 10.077, 4.695], [3.873, 6.814, 4.253], [1.799, 1.398, 3.648], [3.544, 4.03, 3.423], [6.677, 7.341, 3.427], [1.443, 8.107, 3.836], [5.93, 7.498, 6.196], [10.263, 0.266, 1.78], [9.181, 6.312, 3.501], [1.217, 5.483, 4.639]]}}, "structure_relaxed_by_dft": {"cubic_cell_side_angstrom": 10.712, "positions_angstrom": {"Al": [[2.013, 2.83, 8.809], [4.756, 4.135, 8.772], [4.736, 5.788, 1.518], [0.477, 10.372, 5.578], [6.212, 9.304, 8.394], [0.395, 2.922, 5.909], [7.039, 6.461, 10.178], [8.263, 7.591, 8.143]], "B": [[0.031, 6.863, 1.436], [2.648, 8.251, 9.142], [1.041, 3.512, 0.739], [10.514, 9.463, 8.181], [7.771, 9.532, 2.537], [6.469, 5.411, 7.572], [8.831, 2.607, 8.153], [1.176, 9.724, 10.353], [2.303, 0.803, 6.364], [9.879, 9.013, 3.523], [10.662, 4.302, 8.065], [5.758, 1.307, 9.73], [7.885, 1.269, 0.556], [8.598, 10.054, 6.64], [2.157, 10.388, 8.381], [2.122, 5.613, 8.625], [10.526, 4.983, 2.422], [8.955, 4.657, 9.458]], "N": [[0.428, 9.453, 4.068], [0.947, 2.638, 10.385], [4.831, 2.403, 9.286], [1.396, 1.439, 5.419], [7.886, 0.094, 5.59], [9.221, 9.794, 2.51], [2.962, 4.451, 8.708], [0.563, 6.799, 0.117], [3.128, 8.336, 4.101], [9.237, 1.367, 0.918], [0.843, 10.209, 8.976], [7.134, 6.491, 6.986], [5.495, 0.196, 8.78], [2.655, 1.042, 7.817], [4.978, 10.535, 5.101], [6.729, 1.31, 0.035], [9.634, 6.076, 1.863], [0.764, 4.225, 1.754], [10.385, 5.118, 3.885], [1.098, 7.53, 2.262], [6.562, 8.31, 4.806], [0.626, 5.489, 8.489], [8.781, 6.093, 9.526], [9.231, 4.036, 8.154], [2.256, 8.767, 10.466], [10.016, 10.117, 6.93], [2.781, 5.524, 3.86], [10.031, 8.153, 8.526]], "O": [[6.156, 5.309, 8.96], [9.409, 1.733, 9.023], [9.35, 7.831, 4.004], [2.486, 2.798, 3.389], [7.833, 2.132, 7.377], [5.255, 8.429, 7.27], [4.714, 6.535, 5.608], [2.98, 9.314, 8.299], [1.342, 4.334, 5.722], [0.52, 10.198, 0.741], [6.876, 2.647, 5.093], [9.083, 3.829, 10.553], [4.612, 3.765, 4.597], [6.977, 8.055, 9.437], [7.799, 9.245, 7.444], [7.576, 6.015, 3.699], [0.47, 1.203, 2.746], [5.723, 4.318, 7.003], [6.93, 10.412, 3.133], [6.27, 5.973, 0.858], [0.645, 3.105, 7.688], [2.408, 10.166, 5.937], [4.28, 4.2, 2.015], [5.109, 6.746, 3.083], [2.615, 6.947, 8.733], [4.68, 2.079, 6.579], [9.542, 2.37, 5.441], [7.288, 8.268, 2.216], [2.838, 0.174, 3.453], [3.386, 6.614, 0.854], [1.066, 7.035, 5.078]], "Si": [[5.513, 3.196, 5.755], [9.925, 2.395, 10.417], [4.482, 1.307, 7.994], [8.08, 1.795, 5.783], [3.571, 9.933, 4.589], [2.028, 7.429, 0.799], [10.427, 6.73, 9.381], [6.5, 10.075, 4.715], [3.866, 6.799, 4.259], [1.808, 1.382, 3.647], [3.536, 4.023, 3.41], [6.661, 7.34, 3.411], [1.429, 8.097, 3.85], [5.942, 7.479, 6.192], [10.247, 0.256, 1.78], [9.167, 6.297, 3.488], [1.203, 5.473, 4.635]]}}, "notes_on_the_results": {"known_limit": "Over the 6 cells of amorphous B₄₂Si₄₀Al₁₈ oxynitride with 48% N, 8 of the 108 B atoms have only two neighbours. The learned potential's fast quench often leaves such atoms, so boron's coordination here, and the properties that depend on it, needn't be a real glass's."}, "run_times": ["melt and quench on the learned potential PET-MAD-S 1.6 (with VASP's single points, to correct its pressure), 6 runs (97 to 102 atoms): 2,854 to 6,945 s each on 4 vCPUs (AMD EPYC, Intel Xeon).", "r²SCAN+rVV10 relaxation in VASP, 6 runs (97 to 102 atoms): 249 to 606 s each on 16 vCPUs (AMD EPYC, Intel Xeon).", "r²SCAN response to a field in VASP, 4 runs (102 atoms): 947 to 1,938 s each on 16 vCPUs (AMD EPYC).", "r²SCAN+rVV10 force constants in VASP, 4 runs (102 atoms): 451 to 814 s each on 16 vCPUs (AMD EPYC, Intel Xeon).", "r²SCAN+rVV10 elastic constants in VASP, 6 runs (97 to 102 atoms): 557 to 904 s each on 16 vCPUs (AMD EPYC, Intel Xeon).", "HSE06 levels in VASP, 4 runs (102 atoms): 117 to 163 s each on 16 vCPUs (AMD EPYC).", "r²SCAN optical spectrum in VASP, 4 runs (102 atoms): 328 to 720 s each on 16 vCPUs (AMD EPYC, Intel Xeon)."]}